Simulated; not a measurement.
{"formula": "Ca3Al2P4", "space_group": "C2/c", "property": "point defect", "of": {"defect": "Ca vacancy", "site": ["Ca", "8f", 0.1206, 0.3708, 0.972]}, "method": {"name": "HSE06 supercell at one k-point, with the atoms held where r²SCAN left them after a search in PBEsol, and corrected for its size", "program": "VASP 6.6.1, with our DFT code for the band gap and the permittivities, and pydefect 0.10.1 for the correction", "known_error": "This sort of defect wasn't checked systematically, but donors' levels deeper than 0.1 eV were 0.3 eV from measured ones on average, and anion vacancies' 0.5 eV; it binds localised holes less deeply than our study in r²SCAN, by up to 2 eV in the widest gaps."}, "notes": ["At a charge of 0 or above, the vacancy's holes can bond the anions around it in many ways. So further starting structures brought those anions together, or moved one towards the empty site. The most promising new structures, if any, were also relaxed in r²SCAN, and count where it finds them clearly lower. A still lower one isn't ruled out.", "Only the nearest neighbours are listed, so longer bonds may be left out.", "The remaining notes are on the crystal's structure and ground state.", "The gap in r²SCAN is typically 20 to 30% too narrow, by our tests."], "caution": "Some of these results are doubtful; see the notes after them.", "structure": {"cell": {"a": 12.631, "b": 9.821, "c": 6.46, "beta": 90.39}, "sites": [["Ca", "4e", 0, 0.0986, 0.25], ["Ca", "8f", 0.1206, 0.3708, 0.972], ["Al", "8f", 0.2037, 0.124, 0.5892], ["P", "8f", 0.1136, 0.3281, 0.4765], ["P", "8f", 0.1558, 0.0859, 0.9359]], "relaxed_in": "r²SCAN", "starting_structure": "a calculated one from the Materials Project"}, "values": {"host_band_gap_eV": 1.93, "stable_charges": null, "transition_levels": [{"charges": "+2/-2", "above_valence_band_eV": null, "below_conduction_band_eV": null}]}, "ground_state": {"method": "r²SCAN", "program": "our DFT code", "energy_above_hull_meV_per_atom": 0, "magnetic_order": "none"}, "notes_on_the_results": {"notes": ["Charges from +2 to −2 were calculated, in a supercell of 54 atoms whose images lie 9.8 Å apart. There, at one mean-value k-point, away from Γ, VASP relaxed 35 defect structures with PBEsol, and then, with r²SCAN, the best at each charge that the defect held. A relaxation stops, often at its first step in the second functional, once it is predicted to gain under 4 meV more in the first or 8 meV in the second, and that gain is counted. One that runs out of steps may have up to 50 meV left. The size correction (after Kumagai and Oba) uses a static permittivity of 14 to 22 by axis. Of two sites it is on the one that is lowest at a charge of −2, by 0.15 eV in PBEsol. Its other charges were started only there, and on another site its levels may differ.", "VASP then ran HSE06 on four of the defect's structures and on the perfect cell, with the atoms held. Those are the states that were stable in r²SCAN or might become so, and the hybrid hasn't tested any other charge. The valence-band top is the perfect cell's highest level, moved by r²SCAN's step from its k-point to the true top, and the gap of 1.9 eV is HSE06's by our DFT code.", "As the Fermi level rises through the gap, the defect's charge seems to go from +2 to −2. (+2/−2) isn't settled: at a charge of 0, its hole might trap itself in so polar a crystal, and no distortion that would trap it was calculated. The charge of +2 may not be stable at all, since the state at a charge of 0 may lie lower.", "Counting from the valence-band top, the study from r²SCAN's energies, in the same gap, has (+2/−1) unsettled at 0.15 eV; (−1/−2) at 0.16 eV. That study's energy at a charge of −1 isn't plain r²SCAN's, whose self-interaction tends to spread a carrier. The trapped hole's energy is taken from its orbital, as calculated in the same structure without that carrier. Not all of that study's levels are settled.", "At a charge of −2, its 6 nearest P (at first 2.84 to 3.29 Å away) move by up to 0.2 Å outwards and 0.1 Å inwards, and its nearest Al (at first 3.36 Å away) moves about 0.1 Å inwards. At a charge of +2, one P atom nearby moves 1.8 Å towards the site, and then has 2 P at 2.28 Å and 1 Al at 2.47 Å.", "These further numbers aren't settled. By HSE06's own states, at +2, +1, −1 and −2, (+2/−2) lies 0.20 eV above the valence-band top."]}, "run_times": {"this_property": ["Our DFT code, r²SCAN single point (18 atoms, 24 k-points): 9 s on 4 vCPUs (Intel Xeon Platinum 8375C).", "Our DFT code, HSE06 single point with band energies (18 atoms, 36 k-points, bands at 1 k-point): 3.3 min on 16 vCPUs (AMD EPYC).", "Our DFT code, r²SCAN single point with band energies (18 atoms, 50 k-points, bands at 4 k-points): 17 s on 4 vCPUs (Intel Xeon 6975P-C).", "Our DFT code, r²SCAN DFPT Γ-point phonons, permittivity and Born charges with their ground state (18 atoms, 48 k-points, further k-points of its own for the field's response): 5.5 min on 4 vCPUs (Intel Xeon 6975P-C).", "pydefect, finite-size charge corrections, 31 runs: 2 to 4 s each on 4 vCPUs (AMD EPYC), summing to 81 s.", "Its runs, timed or not, include those on the perfect crystal, and the semilocal search for the defect's structures."]}}